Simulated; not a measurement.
{"formula": "Bi2O(SeO4)2", "space_group": "P-1", "property": "relaxed structure and formation energy", "method": {"name": "r²SCAN", "program": "dft", "known_error": "On oxides and halides in our tests, it missed measured formation enthalpies by 0.07 eV per atom and volumes by 1% on average. Its competing phases and elements may have used any of our builds. Put on one zero, their energies agreed within 0.13 meV per atom in nine of ten, but about one magnetic run in fifty ended in another state."}, "notes": ["A learned potential took the relaxation's first steps, and DFT finished it. No distortion of lower symmetry was looked for, except any that an order of spins or orbitals brings, so the crystal may be unstable against one.", "The values with spin–orbit coupling rest on a further run, with no atom moved. All the others leave it out. In our tests on four compounds of Pb, formation energies lay 0.12 eV per atom below measured enthalpies on average without the coupling, and 0.03 below with it.", "The hull is built from a list of measured and predicted phases of these elements, in the same method. Most of those were relaxed by a learned potential and then loosely by DFT, which in a few left the potential's cell as it was.", "Without spin–orbit coupling, which lowers free atoms of Tl, Pb, Bi and Po, the cohesive energy is too high.", "A label such as Bi1 counts that element's sites, in the structure's order.", "The formation energy is relative to rhombohedral Bi, trigonal Se and O₂ molecules.", "Our list of phases has no other structure of this formula, so none was compared.", "With spin–orbit coupling a gap in r²SCAN is usually too narrow, so it needn't be nearer the real one than the gap without."], "caution": "Some of these results are doubtful; see the notes after them.", "values": {"formation_energy_eV_per_atom": -0.986, "energy_above_hull_meV_per_atom": 0, "cohesive_energy_eV_per_atom": 3.69, "band_gap_eV": 3.69, "gap_is_direct": false, "least_direct_gap_eV": 3.71, "density_g_per_cm3": 6.18, "volume_Å3_per_atom": 14.88, "magnetic_order": "none", "formation_energy_with_spin_orbit_eV_per_atom": -0.906, "band_gap_with_spin_orbit_eV": 3.26, "least_direct_gap_with_spin_orbit_eV": 3.28, "dimensions_of_bonding": 3, "is_polar": false, "nearest_neighbours_Å": {"Se–O": 1.62, "Bi–O": 2.09}, "neighbours": {"Bi1": "7 O at 2.27 to 2.73 Å [1 more O at 3.19 Å]", "Bi2": "8 O (5 at 2.18 to 2.43 and 3 at 2.85 to 2.93 Å) [1 more O at 3.47 Å]", "Bi3 and Bi6": "7 O at 2.10 to 2.94 Å [more O from 3.20 Å]", "Bi4": "7 O (4 at 2.13 to 2.36 and 3 at 2.70 to 3.00 Å) [1 more O at 3.51 Å]", "Bi5": "6 O (5 at 2.09 to 2.52 and 1 at 2.89 Å) [3 more O at 3.31 to 3.35 Å]", "Se1, Se2, Se3, Se4, Se5 and Se6": "4 O at 1.62 to 1.69 Å [SeO₄ tetrahedron, angles 102 to 114°]", "O1, O2, O3, O4, O7, O8, O10, O16, O21, O22, O24, O25, O26 and O27": "1 Se at 1.63 to 1.68 Å and 1 Bi at 2.27 to 2.52 Å (Se–O–Bi 119 to 160°)", "O5, O13, O17 and O18": "1 Se at 1.67 to 1.69 Å and 2 Bi (1 at 2.30 to 2.43 and 1 at 2.85 to 2.94 Å)", "O6, O12 and O23": "1 Se at 1.63 to 1.65 Å and 2 Bi at 2.70 to 3.00 Å", "O9 and O20": "1 Se at 1.66 to 1.68 Å and 2 Bi at 2.46 to 2.73 Å", "O11, O14 and O15": "3 Bi at 2.09 to 2.33 Å", "O19": "1 Se at 1.62 Å and 1 Bi at 2.85 Å (Se–O–Bi 124°)"}, "shortest_distances_of_other_pairs_Å": {"Bi–Bi": 3.54}, "lowest_mixture_of_other_formulas": [{"formula": "Bi2(SeO3)2(SeO4)", "space_group": "C2/c", "share_of_atoms": 0.649, "formation_energy_eV_per_atom": -1.01, "structure_is_from": "the Materials Project"}, {"formula": "Bi14O16(SeO4)5", "space_group": "C2", "share_of_atoms": 0.264, "formation_energy_eV_per_atom": -1.154, "structure_is_by_analogy": true}, {"formula": "O2", "space_group": "C2/m", "share_of_atoms": 0.086, "formation_energy_eV_per_atom": -0.028, "structure_is_from": "the Materials Project"}], "energy_above_that_mixture_meV_per_atom": -23}, "structure": {"cell": {"a": 6.997, "b": 11.549, "c": 14.632, "alpha": 79.22, "beta": 87.87, "gamma": 89.88}, "sites": [["Bi", "2i", 0.1557, 0.0075, 0.365], ["Bi", "2i", 0.1727, 0.4569, 0.8452], ["Bi", "2i", 0.2288, 0.1428, 0.8688], ["Bi", "2i", 0.2423, 0.3713, 0.6267], ["Bi", "2i", 0.3094, 0.2686, 0.0857], ["Bi", "2i", 0.3233, 0.6967, 0.6263], ["Se", "2i", 0.1861, 0.8182, 0.8125], ["Se", "2i", 0.196, 0.3191, 0.3291], ["Se", "2i", 0.259, 0.6621, 0.3993], ["Se", "2i", 0.2629, 0.9465, 0.1146], ["Se", "2i", 0.3185, 0.5771, 0.0795], ["Se", "2i", 0.3374, 0.0902, 0.5831], ["O", "2i", 0.0162, 0.7774, 0.8929], ["O", "2i", 0.0253, 0.3006, 0.4105], ["O", "2i", 0.0871, 0.5857, 0.3651], ["O", "2i", 0.0891, 0.887, 0.0673], ["O", "2i", 0.1007, 0.8711, 0.7082], ["O", "2i", 0.121, 0.3782, 0.2268], ["O", "2i", 0.145, 0.6307, 0.1359], ["O", "2i", 0.1787, 0.9876, 0.2108], ["O", "2i", 0.1769, 0.0206, 0.5299], ["O", "2i", 0.1804, 0.7928, 0.4112], ["O", "2i", 0.194, 0.3088, 0.7719], ["O", "2i", 0.2175, 0.1342, 0.6695], ["O", "2i", 0.23, 0.4634, 0.0362], ["O", "2i", 0.2348, 0.2813, 0.947], ["O", "2i", 0.2495, 0.5234, 0.6905], ["O", "2i", 0.2917, 0.1883, 0.3181], ["O", "2i", 0.3093, 0.701, 0.7914], ["O", "2i", 0.323, 0.5911, 0.5038], ["O", "2i", 0.3308, 0.9101, 0.8462], ["O", "2i", 0.3316, 0.0685, 0.0417], ["O", "2i", 0.379, 0.3924, 0.3588], ["O", "2i", 0.3912, 0.674, 0.988], ["O", "2i", 0.4211, 0.2063, 0.5125], ["O", "2i", 0.4356, 0.8512, 0.1385], ["O", "2i", 0.4436, 0.6715, 0.3259], ["O", "2i", 0.4915, 0.5243, 0.1476], ["O", "2i", 0.4931, 0.0043, 0.3791]], "relaxed_in": "r²SCAN", "before_relaxation": {"source": "a guess, made by putting other elements into another crystal's structure, and relaxing or resizing it with learned potentials", "space_group": "P-1", "cell": {"a": 7.011, "b": 11.629, "c": 14.735, "alpha": 79.53, "beta": 88.06, "gamma": 89.49}, "sites": [["Bi", "2i", 0.1549, 0.0081, 0.3659], ["Bi", "2i", 0.1767, 0.4556, 0.8444], ["Bi", "2i", 0.2281, 0.143, 0.8713], ["Bi", "2i", 0.246, 0.367, 0.6281], ["Bi", "2i", 0.3127, 0.2701, 0.0857], ["Bi", "2i", 0.3192, 0.6934, 0.6277], ["Se", "2i", 0.1819, 0.818, 0.8121], ["Se", "2i", 0.1979, 0.3197, 0.3275], ["Se", "2i", 0.2568, 0.6679, 0.4012], ["Se", "2i", 0.2615, 0.9467, 0.115], ["Se", "2i", 0.318, 0.5775, 0.0791], ["Se", "2i", 0.3383, 0.0906, 0.5818], ["O", "2i", 0.0115, 0.7786, 0.8913], ["O", "2i", 0.0256, 0.3054, 0.4073], ["O", "2i", 0.0842, 0.5956, 0.3641], ["O", "2i", 0.0908, 0.8878, 0.0656], ["O", "2i", 0.0992, 0.871, 0.7077], ["O", "2i", 0.1249, 0.378, 0.2252], ["O", "2i", 0.1434, 0.6305, 0.1348], ["O", "2i", 0.1746, 0.9822, 0.2121], ["O", "2i", 0.1776, 0.0204, 0.5292], ["O", "2i", 0.1801, 0.797, 0.4181], ["O", "2i", 0.2014, 0.3072, 0.7731], ["O", "2i", 0.2175, 0.135, 0.6673], ["O", "2i", 0.2335, 0.4637, 0.0357], ["O", "2i", 0.2343, 0.2817, 0.9481], ["O", "2i", 0.2531, 0.5204, 0.6909], ["O", "2i", 0.2911, 0.188, 0.3183], ["O", "2i", 0.3044, 0.7004, 0.7913], ["O", "2i", 0.3212, 0.5929, 0.5034], ["O", "2i", 0.3261, 0.9083, 0.8468], ["O", "2i", 0.3274, 0.0695, 0.0446], ["O", "2i", 0.3794, 0.3926, 0.3578], ["O", "2i", 0.39, 0.673, 0.9883], ["O", "2i", 0.4194, 0.2054, 0.5114], ["O", "2i", 0.4373, 0.8533, 0.1364], ["O", "2i", 0.4388, 0.6793, 0.3272], ["O", "2i", 0.4907, 0.5264, 0.1482], ["O", "2i", 0.4925, 0.0036, 0.3793]]}}, "notes_on_the_results": {"notes": ["Through its 6 to 8 O, each Bi shares edges with 1 to 4 Bi and 0 to 1 Se, and corners with 0 to 2 Bi and 3 to 7 Se. Through its 4 O, Se1 shares an edge with 1 Bi, and corners with 4 Bi. Through their 4 O, Se2 to Se5 each share corners with 5 Bi. Through its 4 O, Se6 shares an edge with 1 Bi, and corners with 5 Bi.", "The relaxed crystal is itself among the listed phases, one built by analogy with a form of Bi₂S₂O₉.", "No moments survive from a start with parallel spins.", "The band gap is indirect, from the zone-boundary point k = (0.5, 0, 0) to the zone-boundary point k = (0.5, 0.5, 0.5). The least direct gap lies at the zone-boundary point k = (0.5, 0, 0). Here k is in the reciprocal axes of the conventional cell.", "Its band edges weren't searched for again with spin–orbit coupling, so its gap with that may be too wide.", "Without spin–orbit coupling, a wide gap in r²SCAN of an oxide of Bi is typically within about 10% of the measured edge of absorption."]}, "run_times": {"relaxation_and_ground_state": ["The learned potential PET-MAD, first guess at the structure, which DFT may not use (78 atoms): 34 s on 4 vCPUs (AMD EPYC).", "r²SCAN single point, 3 runs (78 atoms): from 20 s (8 k-points) to 78 s (40 k-points) on 16 vCPUs, summing to 2.3 min.", "r²SCAN relaxation (78 atoms, 12 k-points, 9 steps): 57 s on 16 vCPUs (AMD EPYC).", "r²SCAN single point with band energies, 3 runs (78 atoms, 12 k-points): from 34 s (bands at 15 k-points) to 1.9 min (bands at 78 k-points) on 16 vCPUs (AMD EPYC), summing to 3.6 min.", "r²SCAN+SOC single point with band energies (78 atoms, 8 k-points, bands at 12 k-points): 2.1 min on 16 vCPUs (AMD EPYC).", "Together these used 2.4 vCPU-hours."]}}